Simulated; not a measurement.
{"property": "how strain changes a hop's barrier", "host": "bixbyite Y2O3", "formula": "Y2O3", "defect": "Ga on a site of Y paired with a vacancy of Y", "symbol": "Ga_Y–v_Y", "method": "Plane-wave PAW DFT, in a supercell of 160 sites with one k-point away from Γ, Gaussian smearing of 0.01 eV and no symmetry, at 0 K and without vibrations, dispersion or spin–orbit coupling. The starts are the lowest form and the highest saddle of the lowest path for long-range travel that a search with elastic bands had found in r²SCAN, without strain and with an older build. That path keeps the vacancy within 5.2 Å of the guest. r²SCAN relaxed the atoms to 0.005 eV/Å without strain, and to 0.01 at each strain of the series. The saddle, to twice those forces, came from a minimum-mode search that tested its curvature and order once but not its ends, and was mostly followed by relaxations across that mode and our own Newton steps along it. HSE06 and PBEsol each moved the atoms again, without strain. Each method has its own lattice and elastic constants, and its cutoff's middle is 570 eV in r²SCAN, 510 eV in HSE06 and 510 eV in PBEsol. Each relaxed cell was searched for lower electronic states. A strained one starts from the unstrained structure and magnetic order, so another form may come lower under strain. Dipoles come from the stress less the perfect supercell's, averaged over the defect's own symmetry. Charged formation energies have Kumagai and Oba's correction, with r²SCAN's static permittivity and its slope in the strain. Their dipoles take the band edge's own slope, in place of the program's estimated offset. A barrier is a plain difference of energies.", "known_error": "This kind missed its check against measurements. The main methods missed five measured migration volumes, all small, by 93% of their mean size on average. Only one was in a host with a gap, germanium, where r²SCAN has the right sign but over twice the size. No saddle's anisotropy was checked. A migration volume can depend on the supercell's size, mostly in oxides and Ge. In r²SCAN a larger supercell changed 13 of 77 migration volumes by over 10% and 0.5 Å³, with a median of 19% among those. Ten of them were among the 32 in oxides, and two among the five in Ge.", "definitions": "Strain and stress are positive in tension. The conventional cell's a lies along x and its b in the plane of x and y, and tensors are listed as xx, yy, zz, yz, xz and xy. The elastic dipole is minus the formation energy's slope in the strain, with the atoms' chemical potentials fixed. The relaxation volume is that energy's slope in the pressure, where 1 Å³ is 6.24 meV/GPa. It's the crystal's change of volume at a fixed number of sites. An atom's listed neighbours are only its nearest, and may leave out bonds that are over about a tenth longer. So these volumes and the series leave out the new site that a vacancy's atom may take elsewhere, which its formation volume and enthalpy would include. A charged defect's values depend on where its electrons go, and have the Fermi level tied to the valence band's top unless they name the conduction band. Where a strain splits either edge, dipoles and slopes take its mean. The barrier is the saddle's energy over the lowest form's, which needn't lie beside it, and leaves out the defect's formation. The migration dipole is the saddle's less the mean over the lowest form's orientations, and a positive migration volume means that pressure raises the barrier. Under biaxial strain the crystal is a film on the named plane with a free face, and under uniaxial stress a bar along the named direction with free sides, both by linear elasticity. Slopes are for the printed orientation under each equivalent plane or direction. The series takes at each sign the one that lowers the energy most, as if the defect could turn, and does so for the form and the saddle separately, so it gives the easiest copy of this hop, which needn't be enough for long-range travel. The barrier's slopes hold only while a strain splits the lowest form's orientations by less than kT.", "notes": ["Another saddle on the path lay within 0.15 eV of this one, and could become the highest under strain.", "Another form lay within 0.15 eV of the lowest, and could fall below it under strain.", "This charge needn't be the stable one at a given Fermi level.", "In r²SCAN the correction for the charge's images gives +3 Å³ of the relaxation volume of the lowest form, which is less sure for that."], "host_crystal": {"space_group": "Ia-3", "a_b_c_Å": {"r²SCAN": [10.609, 10.609, 10.609], "HSE06": [10.587, 10.587, 10.587], "PBEsol": [10.544, 10.544, 10.544]}, "volume_per_atom_Å3": {"r²SCAN": 14.93, "HSE06": 14.83, "PBEsol": 14.65}, "bulk_modulus_GPa": {"r²SCAN": 149, "HSE06": 149, "PBEsol": 149}, "elastic_constants_in_r²SCAN_GPa": {"C11": 223, "C12": 112, "C44": 75}, "band_gap_eV": {"r²SCAN": 4.67, "HSE06": 5.69, "PBEsol": 4.12}, "gap_under_pressure_meV_per_GPa": {"r²SCAN": 27.2, "HSE06": 28.9, "PBEsol": 25.6}}, "lowest_form": {"charge": -3, "net_spin_μB": 0, "structure_in_r²SCAN": {"point_group_within_0.1_Å": "1", "in_words": "One Ga has 4 O at 1.84 to 1.95 Å, and lies 0.44 Å from a site of Y, which in the perfect crystal has 6 neighbours at a mean 2.28 Å. A site of Y, which in the perfect crystal has 6 neighbours at a mean 2.28 Å, is empty, with 6 O at 2.54 to 2.86 Å from its middle. The host's other largest moves are O by 0.63 Å, O by 0.62 Å, O by 0.41 Å and O by 0.37 Å.", "nearest_atoms_Å": ["Ga 1.17 -0.01 -1.31", "O 0.28 -1.48 -0.65", "O 0.31 0.92 -2.74", "O 0.62 1.43 -0.19", "O 2.54 -0.83 -2.43", "O -2.82 1.22 -0.19", "O 0.52 -1.23 2.83", "O -2.44 1.53 3.03", "O -2.73 -1.71 2.59", "O 3.44 1.51 -0.02"]}, "Bader_charges_and_volumes_in_r²SCAN": "Ga +1.91 e and 9.6 Å³; the perfect host's O -1.47 e and 16.2 Å³; the perfect host's Y +2.21 e and 12.9 Å³", "elastic_dipole_eV": {"r²SCAN": [8.6, 3.3, 7.1, -0.3, 6.1, 7.4], "HSE06": [9.6, 4.3, 8.3, -0.3, 6.4, 7.4], "PBEsol": [8.4, 3.7, 6.9, -0.2, 5.5, 6.8]}, "relaxation_volume_Å3": {"r²SCAN": 6.8, "HSE06": 7.9, "PBEsol": 6.8}, "relaxation_volume_with_the_Fermi_level_at_the_conduction_band_Å3": {"r²SCAN": -6.3, "HSE06": -6.0, "PBEsol": -5.4}}, "saddle": {"charge": -3, "net_spin_μB": 0, "structure_in_r²SCAN": {"point_group_within_0.1_Å": "1", "in_words": "One Ga has 3 O at 1.86 to 1.87 Å and 1 O at 2.14 Å, and lies 0.57 Å from a site of Y, which in the perfect crystal has 6 neighbours at a mean 2.28 Å. One O has 1 Ga at 1.86 Å and 2 Y at 2.17 to 2.18 Å, and lies 0.74 Å from a site of O, which in the perfect crystal has 4 neighbours at a mean 2.28 Å. One Y lies between the sites, with 4 O at 2.05 to 2.21 Å, 1 Ga at 2.74 Å and 1 O at 2.74 Å. A site of Y, which in the perfect crystal has 6 neighbours at a mean 2.28 Å, is empty, with 5 O at 2.46 to 2.61 Å and 1 O at 2.84 Å from its middle. A site of Y, which in the perfect crystal has 6 neighbours at a mean 2.28 Å, is empty, with 6 O at 2.37 to 2.80 Å from its middle. The host's other largest moves are O by 0.56 Å, O by 0.54 Å, O by 0.45 Å and O by 0.38 Å.", "nearest_atoms_Å": ["Y 0.28 0.32 0.82", "O -0.36 -0.36 -1.15", "Ga 0.96 0.79 -1.78", "O 2.16 -0.01 -2.96", "O 0.03 1.92 -2.94", "O -0.11 -0.17 2.77", "O 2.18 -0.06 -0.24", "Y -1.56 -2.09 -1.65", "O 0.14 2.26 -0.21", "O 2.42 -2.91 2.16", "O -3.17 2.12 -0.43", "O -2.80 2.44 2.71", "O -0.28 -3.50 -0.49", "O -3.10 -0.76 2.31", "O -0.77 -3.17 2.78", "O 2.01 1.82 2.33", "O 3.08 2.62 -0.22"]}, "Bader_charges_and_volumes_in_r²SCAN": "Ga +1.89 e and 9.0 Å³; O -1.41 e and 17.6 Å³; Y +2.18 e and 15.7 Å³", "elastic_dipole_eV": {"r²SCAN": [10.8, 11.2, 21.0, 1.3, 0.6, 8.7], "HSE06": [12.7, 12.7, 22.9, 1.2, 0.6, 8.9], "PBEsol": [11.4, 12.1, 21.4, 1.1, 0.4, 8.2]}, "relaxation_volume_Å3": {"r²SCAN": 15.4, "HSE06": 17.3, "PBEsol": 16.2}, "relaxation_volume_with_the_Fermi_level_at_the_conduction_band_Å3": {"r²SCAN": 2.4, "HSE06": 3.4, "PBEsol": 3.9}}, "hop": {"largest_moves_between_its_ends": "Y by (2.2, -2.5, 0.0) Å and O by (0.3, -0.6, 0.6) Å", "barrier_eV": {"r²SCAN": 2.3, "HSE06": 2.25, "PBEsol": 2.2}, "migration_dipole_eV": {"r²SCAN": [4.6, 4.9, 14.8, 1.3, 0.6, 8.7], "HSE06": [5.4, 5.4, 15.6, 1.2, 0.6, 8.9], "PBEsol": [5.2, 5.9, 15.1, 1.1, 0.4, 8.2]}, "migration_volume_Å3": {"r²SCAN": 8.8, "HSE06": 9.5, "PBEsol": 9.4}, "slopes_of_the_barrier": {"meV_per_%_of_biaxial_strain": {"(0 0 1)": {"r²SCAN": 53, "HSE06": 45, "PBEsol": 45}, "(0 1 0)": {"r²SCAN": -145, "HSE06": -157, "PBEsol": -143}, "(1 0 0)": {"r²SCAN": -151, "HSE06": -158, "PBEsol": -157}}, "meV_per_%_of_strain_under_uniaxial_stress": {"[1 1 0]": {"r²SCAN": -83, "HSE06": -89, "PBEsol": -80}, "[1 -1 0]": {"r²SCAN": 126, "HSE06": 125, "PBEsol": 116}, "[1 0 -1]": {"r²SCAN": -51, "HSE06": -55, "PBEsol": -53}, "[1 0 1]": {"r²SCAN": -66, "HSE06": -71, "PBEsol": -62}, "[0 1 -1]": {"r²SCAN": -45, "HSE06": -49, "PBEsol": -50}, "[0 1 1]": {"r²SCAN": -76, "HSE06": -78, "PBEsol": -77}}}, "classical_rates_with_an_assumed_prefactor_of_1e13_per_s": {"at_400_°C": {"log10_of_hops_per_s": {"r²SCAN": -4.2, "HSE06": -3.9, "PBEsol": -3.4}, "factor_at_1_GPa_of_pressure": {"r²SCAN": 0.39, "HSE06": 0.36, "PBEsol": 0.36}, "range_of_the_methods_in_decades": 0.8}}}, "agreement_of_the_methods": "Each of the defect's volumes and slopes has 3 methods. Of the 14 that aren't close to zero, they agree on every sign, and their range is a median 10% of the largest size.", "series_in_r²SCAN": {"hydrostatic_pressure": {"volume_change_%": [-1.5, 0.0, 1.5], "pressure_GPa": [2.31, 0.0, -2.16], "lowest_form": {"mean_distance_from_Ga_to_its_4_nearest_O_Å": [1.899, 1.903, 1.907], "mean_distance_from_an_empty_site_of_Y_to_its_neighbours_Å": [2.634, 2.666, 2.696]}, "saddle": {"mean_distance_from_Ga_to_its_3_nearest_O_Å": [1.876, 1.863, 1.863], "mean_distance_from_an_empty_site_of_Y_to_its_neighbours_less_any_that_has_left_its_site_Å": [2.546, 2.577, 2.601]}, "barrier_eV": [2.397, 2.299, 2.17]}, "biaxial_strain_on_(0 0 1)_unless_another_is_named": {"strain_%": [-2.0, -1.0, 0.0, 1.0, 2.0], "stress_GPa": [-4.7, -2.29, 0.0, 2.16, 4.2], "volume_change_per_unit_strain": 0.99, "lowest_form": {"plane": ["(1 0 0)", "(1 0 0)", null, "(0 1 0)", "(0 1 0)"], "mean_distance_from_Ga_to_its_4_nearest_O_Å": [1.898, 1.899, 1.903, 1.902, 1.902], "mean_distance_from_an_empty_site_of_Y_to_its_neighbours_Å": [2.627, 2.646, 2.666, 2.69, 2.714]}, "saddle": {"plane": ["(0 0 1)", "(0 0 1)", null, "(1 0 0)", "(1 0 0)"], "mean_distance_from_Ga_to_its_3_nearest_O_Å": [1.873, 1.869, 1.863, 1.868, 1.868], "mean_distance_from_an_empty_site_of_Y_to_its_neighbours_less_any_that_has_left_its_site_Å": [2.54, 2.557, 2.577, 2.591, 2.604]}, "barrier_eV": [2.275, 2.29, 2.299, 2.208, 2.112]}, "uniaxial_stress_along_[1 1 0]_unless_another_is_named": {"strain_%": [-1.0, 0.0, 1.0], "stress_GPa": [-1.81, 0.0, 1.76], "volume_change_per_unit_strain": 0.4, "lowest_form": {"direction": ["[1 -1 0]", null, "[1 0 1]"], "mean_distance_from_Ga_to_its_4_nearest_O_Å": [1.898, 1.903, 1.9], "mean_distance_from_an_empty_site_of_Y_to_its_neighbours_Å": [2.66, 2.666, 2.676]}, "saddle": {"direction": ["[1 -1 0]", null, "[1 1 0]"], "mean_distance_from_Ga_to_its_3_nearest_O_Å": [1.864, 1.863, 1.862], "mean_distance_from_an_empty_site_of_Y_to_its_neighbours_less_any_that_has_left_its_site_Å": [2.57, 2.577, 2.585]}, "barrier_eV": [2.269, 2.299, 2.316]}}, "run_times": ["r²SCAN relaxation and search for lower states of the perfect supercell, in the DFT code (160 atoms): 117 s on 16 vCPUs (AMD EPYC).", "r²SCAN relaxation and search for lower states, in the DFT code (159 atoms): 157 s on 16 vCPUs (AMD EPYC).", "r²SCAN relaxations and searches for lower states under strain of the perfect supercell, in the DFT code, 7 runs (160 atoms): 205 to 550 s each on 16 vCPUs (AMD EPYC).", "r²SCAN relaxations and searches for lower states under strain, in the DFT code (159 atoms): 2,001 s on 16 vCPUs (AMD EPYC 9755).", "r²SCAN saddle search and search for lower states, in the DFT code (159 atoms): 1,118 s on 16 vCPUs (Intel Xeon).", "r²SCAN saddle searches and searches for lower states under strain, in the DFT code (159 atoms): 7,858 s on 16 vCPUs (Intel Xeon).", "HSE06 relaxation and search for lower states of the perfect supercell, in the DFT code (160 atoms): 39 s on one H200.", "HSE06 relaxation and search for lower states, in the DFT code (159 atoms): 53 s on one H100.", "HSE06 saddle search and search for lower states, in the DFT code (159 atoms): 63 s on one H100.", "PBEsol relaxation and search for lower states of the perfect supercell, in the DFT code (160 atoms): 136 s on 8 vCPUs (AMD EPYC).", "PBEsol relaxation and search for lower states, in the DFT code (159 atoms): 190 s on 8 vCPUs (Intel Xeon).", "PBEsol saddle search and search for lower states, in the DFT code (159 atoms): 161 s on 8 vCPUs (AMD EPYC)."]}